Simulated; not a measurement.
{"formula": "LaO", "space_group": "Fddd", "property": "plasma frequency and Fermi velocity", "method": {"name": "r²SCAN+rVV10", "program": "The DFT code and BoltzTraP2 26.3.1", "known_error": "In our tests on 28 metals, its plasma frequencies missed the measured ones by 13% in the median and were mostly too high, most of all in the magnets Fe and FeSn, at 1.7 and 2.6 times the measured."}, "notes": ["BoltzTraP2 interpolated the bands from 786 irreducible k-points. The sums over the Fermi surface are at 300 K, without spin–orbit coupling, averaged over magnetic domains. The plasma frequency is Drude's, unscreened. All electrons are taken to have one mean free path λ, which isn't calculated. Correlations that make electrons heavier are left out.", "These are the figures of the magnetic order that is given, and can change much with that order.", "The remaining notes are on the crystal's structure and ground state.", "Without a U, r²SCAN+rVV10 can turn an insulating oxide or halide with moments into a metal."], "caution": "Some of these results are doubtful; see the notes after them.", "values": {"plasma_frequency_eV": 0.32, "rms_fermi_velocity_1e5_m_per_s": 1.42, "resistivity_times_mean_free_path_1e-16_ohm_m2": 770, "lowest_plasma_frequency_eV": 0.26, "highest_plasma_frequency_eV": 0.39, "resistivity_times_mean_free_path_along_best_axis_1e-16_ohm_m2": 540, "resistivity_times_mean_free_path_along_worst_axis_1e-16_ohm_m2": null}, "structure": {"origin_choice": 2, "cell": {"a": 7.859, "b": 8.988, "c": 11.295}, "sites": [["La", "16f", 0.125, 0.3331, 0.125], ["O", "16g", 0.125, 0.125, 0.2552]], "relaxed_in": "r²SCAN+rVV10", "starting_structure": "a calculated one from the Alexandria database"}, "ground_state": {"method": "r²SCAN+rVV10", "program": "dft", "energy_above_hull_meV_per_atom": null, "magnetic_order": "antiferromagnetic"}, "notes_on_the_results": {"notes": ["The plasma frequency is 0.39 eV along a, 0.28 along c and 0.26 along b, with a root mean square of 0.32. On their own k-mesh, these sums have 0.047 states per eV and atom at the Fermi level.", "The resistivity times λ is 540 × 10⁻¹⁶ Ω m² along a, 906 along c and 1100 along b, with a harmonic mean of 770. A product of over 999 isn't given as a value, since it is only rough, and the k-mesh's noise can make it far too low.", "In this method it has few carriers, whose number rests on a slight overlap of the bands, so these figures are only rough.", "The remaining notes are on the crystal's structure and ground state.", "The spin density's absolute value adds up to 0.42 μB per formula unit, and the moments within atomic spheres, without their signs, to 0.03. Before it's relaxed, this state lies 9.7 meV per atom below the one without spin. DFT often gives a metal weak moments that the real one lacks, so this one's may not be real.", "In its magnetic order, a distortion strains the crystal by up to 0.4% and shifts atoms by up to 0.03 Å, which is averaged out in the structure that is given.", "The energy above the hull has no value, since the competing phases weren't searched for spins that no one atom holds, which could lower them too. The crystal's state without spin lies at least 72 meV per atom above the hull, by our list of measured and predicted phases in the same method, and perhaps much more. Another structure of this formula, one from the Materials Project in space group Fm-3m, lies 72 meV per atom below the crystal's state without spin."]}, "run_times": {"this_property": ["r²SCAN+rVV10 single point with band energies, 5 runs (16 atoms, 256 k-points, spin-polarised): from 98 s (bands at 100 k-points) to 11 min (bands at 276 k-points) on 16 vCPUs (Intel Xeon), summing to 27 min.", "BoltzTraP2, band interpolation and Boltzmann transport, 3 runs (16 atoms, 8 bands): from 3 s (100 irreducible k-points) to 4 s (276 irreducible k-points) on 4 vCPUs (AMD EPYC), summing to 10 s.", "Together these used 7.3 vCPU-hours."]}}